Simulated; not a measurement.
{"material": "Sc on c-BN(001)", "family": "contacts to nitride semiconductors", "design": {"semiconductor": "c-BN", "face": "(001)", "contact": "Sc"}, "name": "Sc on c-BN(001)", "semiconductor": "c-BN", "semiconductor_face": "(001)", "contact": "Sc", "contact_structure": "hcp", "contact_space_group": "P6_3/mmc", "spin": "none, so any magnetic order is left out", "terminating_element": null, "segregated_element": null, "method": "Periodic cells of alternating semiconductor and contact, each with two interfaces and its own orientation of the contact, which takes the strain. The learned potential PET-MAD chose each cell's endings and arrangement. Our DFT code then relaxed all but the semiconductor's middle in r²SCAN (PAW, 480 eV). A barrier joins r²SCAN's Fermi level to the bulk's HSE06 band edges through the electrostatic potential in that middle, with spin–orbit coupling in the valence edge. It and the interface energy are means of the cell's two interfaces. The interface energy is against the bulk semiconductor and the strained contact, whose strain energy is the learned potential's, at the chemical potentials given, which are in the middle of any range that is left free, and against the pure element for any added atoms. That with no reservoir has each cell at the potentials that favour it least, of those that the two crystals allow. A relaxation has settled once its forces are under 0.12 eV/Å and the next step promises under 0.03 eV, or once they are under 0.35 eV/Å and two steps have gained under 0.03 eV.", "check_against_measurements": {"summary": "This method failed its comparison with measurements on such contacts. Against published electron barriers of 13 contacts on GaN and AlN, it was 1.16 eV off (root mean square), though studies of n-type and p-type layers differ by more than that among themselves. Within one study, the difference between two contacts was 1.00 eV off, which is worse than the 0.42 eV of predicting none. AlGaN₂, BN, most compounds and interface energies are unchecked. That comparison came before the search was made to favour stoichiometric faces, and a rerun of most of its cases was still worse than predicting none. The calculated gaps of GaN and AlN are 3.15 and 5.61 eV, against a measured 3.43 (Liu et al., MRS Proceedings) and 6.02 (Physical Review B 82, 075208, 2010). So these values are this method's, and aren't known to be a real contact's.", "properties": {}}, "notes": ["with one cell, the barrier is that of the arrangement found, and another search could give a different one", "every interface is clean and at 0 K; the search lets the outer 3 to 4 Å of each crystal mix, which for a reactive metal can take up most or all of the contact, as that may be only 11 Å thick", "the search is short and can miss the lowest arrangement, and the barriers have no image lowering or band bending", "the k-mesh is shifted to leave out the zone's centre, so states at a band's very edge aren't sampled; a negative barrier means that the Fermi level lies in the band, and its size is rough", "VASP supplied the band edges' small steps from the k-mesh to the true extrema, and the spin–orbit shift", "in choosing the cells, any more or less N than a stoichiometric face has was priced at whichever end of the semiconductor's range of chemical potentials favours it least"], "electron_barrier_eV": 3.05, "hole_barrier_eV": 2.73, "hse06_band_gap_eV": 5.78, "interface_energy_J_per_m2": 0.57, "interface_energy_with_no_reservoir_J_per_m2": 1.38, "values_are": "means over the cells", "cells_without_a_result": 0, "barrier_standard_error_eV": 0.28, "barrier_standard_error_is": "from the difference between a cell's two interfaces", "chemical_potentials_against_the_elements_eV": {"B": -1.32, "N": -1.32, "Sc": 0.0}, "cells": [{"contact_face": "(10-10)", "contact_strains_percent": [2.3, -1.5], "area_angstrom2": 52.2, "formula": "B72N76Sc30", "electron_barrier_eV": 3.05, "hole_barrier_eV": 2.73, "interface_energy_J_per_m2": 0.57, "rough_electron_barriers_at_the_semiconductors_upper_and_lower_faces_from_the_field_in_its_middle_eV": [2.77, 3.33], "k_mesh": [6, 4, 1], "largest_force_eV_per_angstrom": 0.121, "relaxation_settled": true, "thickest_mixed_layer_angstrom": 0.5, "contact_atoms": 30, "contact_atoms_over_3.6_angstrom_from_the_semiconductors": 18, "structure_from_the_learned_potential": {"lattice_angstrom": [[5.11, 0.0, 0.0], [0.0, 10.22, 0.0], [-0.893, -4.974, 30.644]], "species": ["Sc", "Sc", "Sc", "Sc", "Sc", "Sc", "Sc", "Sc", "N", "N", "N", "N", "Sc", "N", "N", "B", "B", "B", "B", "B", "B", "B", "N", "N", "N", "N", "N", "N", "N", "N", "B", "B", "B", "B", "B", "B", "B", "B", "N", "N", "N", "N", "N", "N", "N", "N", "B", "B", "B", "B", "B", "B", "B", "B", "N", "N", "N", "N", "N", "N", "N", "N", "B", "B", "B", "B", "B", "B", "B", "B", "N", "N", "N", "N", "N", "N", "N", "N", "B", "B", "B", "B", "B", "B", "B", "B", "N", "N", "N", "N", "N", "N", "N", "N", "B", "B", "B", "B", "B", "B", "B", "B", "N", "N", "N", "N", "N", "N", "N", "N", "B", "B", "B", "B", "B", "B", "B", "B", "N", "N", "N", "N", "N", "N", "N", "N", "B", "B", "B", "B", "B", "B", "B", "B", "N", "N", "N", "N", "N", "N", "N", "N", "B", "B", "B", "B", "B", "B", "B", "B", "N", "N", "N", "N", "B", "N", "N", "Sc", "Sc", "Sc", "Sc", "Sc", "Sc", "Sc", "Sc", "Sc", "Sc", "Sc", "Sc", "Sc", "Sc", "Sc", "Sc", "Sc", "Sc", "Sc", "Sc", "Sc"], "cartesian_positions_angstrom": [[5.086, 0.382, -12.047], [5.092, 6.987, -12.017], [5.094, 3.704, -12.032], [2.534, 3.769, -10.053], [2.529, 0.507, -9.698], [2.532, 6.909, -9.606], [5.09, 8.821, -9.283], [4.964, 1.802, -8.942], [2.923, 2.396, -8.686], [2.303, 5.101, -8.522], [1.223, 0.067, -8.166], [3.873, 10.209, -8.149], [0.06, 5.448, -8.167], [3.869, 7.45, -8.12], [1.221, 7.505, -8.107], [2.55, 10.205, -7.285], [2.253, 2.519, -7.29], [2.552, 7.598, -7.251], [0.003, 0.002, -7.233], [5.101, 7.634, -7.16], [2.494, 5.094, -7.125], [0.438, 2.602, -6.893], [2.548, 8.915, -6.359], [2.556, 3.822, -6.35], [5.083, 1.29, -6.315], [2.533, 1.259, -6.336], [5.111, 8.964, -6.306], [0.005, 3.821, -6.302], [2.553, 6.357, -6.287], [5.103, 6.436, -6.246], [3.854, 3.823, -5.43], [3.808, 1.295, -5.423], [1.286, 8.932, -5.424], [3.824, 8.942, -5.418], [1.282, 3.868, -5.39], [3.85, 6.378, -5.385], [1.252, 6.388, -5.387], [1.307, 1.249, -5.378], [3.821, 0.005, -4.519], [3.831, 2.556, -4.517], [1.28, 10.202, -4.506], [3.835, 5.099, -4.508], [1.291, 2.558, -4.508], [3.826, 7.669, -4.501], [1.283, 7.672, -4.505], [1.282, 5.116, -4.492], [2.556, 7.673, -3.605], [2.56, -0.005, -3.598], [2.566, 2.558, -3.604], [2.564, 5.108, -3.603], [5.113, 7.673, -3.604], [5.104, -0.005, -3.608], [5.109, 2.555, -3.606], [5.109, 5.106, -3.604], [2.555, 8.942, -2.71], [2.555, 1.278, -2.71], [2.555, 3.832, -2.71], [2.555, 6.387, -2.71], [5.11, 8.942, -2.71], [5.11, 1.278, -2.71], [5.11, 3.832, -2.71], [5.11, 6.387, -2.71], [3.832, 6.387, -1.807], [3.832, 8.942, -1.807], [3.832, 1.278, -1.807], [3.832, 3.832, -1.807], [1.278, 6.387, -1.807], [1.278, 8.942, -1.807], [1.278, 1.278, -1.807], [1.278, 3.832, -1.807], [3.832, 7.665, -0.903], [3.832, 10.22, -0.903], [3.832, 2.555, -0.903], [3.832, 5.11, -0.903], [1.278, 7.665, -0.903], [1.278, 10.22, -0.903], [1.278, 2.555, -0.903], [1.278, 5.11, -0.903], [0.0, 5.11, 0.0], [0.0, 7.665, 0.0], [0.0, 0.0, 0.0], [0.0, 2.555, 0.0], [2.555, 5.11, 0.0], [2.555, 7.665, 0.0], [2.555, 0.0, 0.0], [2.555, 2.555, 0.0], [0.0, 6.387, 0.903], [0.0, 8.942, 0.903], [0.0, 1.278, 0.903], [0.0, 3.832, 0.903], [2.555, 6.387, 0.903], [2.555, 8.942, 0.903], [2.555, 1.278, 0.903], [2.555, 3.832, 0.903], [1.278, 3.832, 1.807], [1.278, 6.387, 1.807], [1.278, 8.942, 1.807], [1.278, 1.278, 1.807], [3.832, 3.832, 1.807], [3.832, 6.387, 1.807], [3.832, 8.942, 1.807], [3.832, 1.278, 1.807], [1.278, 5.11, 2.71], [1.278, 7.665, 2.71], [1.278, 10.22, 2.71], [1.278, 2.555, 2.71], [3.832, 5.11, 2.71], [3.832, 7.665, 2.71], [3.832, 10.22, 2.71], [3.832, 2.555, 2.71], [2.544, 2.544, 3.6], [2.549, 5.121, 3.599], [2.549, 7.676, 3.613], [2.547, -0.007, 3.611], [0.013, 2.546, 3.598], [0.009, 5.121, 3.592], [0.007, 7.675, 3.613], [0.009, -0.003, 3.615], [0.013, 3.836, 4.486], [2.548, 3.831, 4.502], [0.007, 6.399, 4.515], [2.548, 1.269, 4.517], [2.547, 6.397, 4.518], [0.008, 1.268, 4.521], [2.545, 8.945, 4.522], [-0.005, 8.944, 4.537], [3.856, 3.832, 5.341], [3.836, 6.399, 5.378], [3.835, 1.267, 5.378], [1.262, 3.836, 5.391], [1.272, 6.385, 5.419], [3.815, 8.943, 5.413], [1.275, 1.28, 5.419], [1.278, 8.946, 5.417], [3.852, 5.134, 6.238], [3.852, 2.531, 6.239], [1.272, 5.092, 6.345], [1.274, 2.577, 6.342], [3.819, 10.223, 6.35], [3.814, 7.663, 6.35], [1.272, 7.667, 6.355], [1.278, 10.22, 6.36], [2.61, 4.816, 7.01], [2.612, 2.846, 7.014], [2.552, 0.095, 7.166], [2.546, 7.568, 7.163], [5.025, 5.123, 7.28], [5.026, 2.543, 7.277], [5.089, 7.669, 7.34], [5.092, 0.001, 7.343], [5.1, 6.357, 8.13], [4.784, 3.831, 8.143], [5.102, 1.315, 8.132], [5.087, 8.942, 8.245], [3.085, 3.833, 8.28], [2.566, 0.316, 8.558], [2.564, 7.345, 8.556], [1.61, 5.578, 9.241], [1.616, 2.081, 9.252], [1.658, 8.943, 9.488], [4.231, 7.298, 9.789], [4.234, 0.369, 9.79], [4.205, 3.834, 10.361], [1.627, 7.133, 12.189], [1.628, 0.538, 12.188], [1.631, 3.837, 12.276], [4.199, 8.943, 12.828], [4.19, 2.11, 13.002], [4.187, 5.556, 13.008], [1.642, 8.943, 14.874], [1.639, 2.132, 15.019], [1.637, 5.536, 15.021], [4.199, 0.409, 15.798], [4.194, 3.823, 15.909], [4.194, 7.267, 15.788], [1.645, 0.417, 17.717], [1.639, 3.813, 17.982], [1.639, 7.264, 17.719]]}, "structure_relaxed_in_r2scan": {"lattice_angstrom": [[5.11, 0.0, 0.0], [0.0, 10.22, 0.0], [-0.759, -4.898, 30.589]], "species": ["Sc", "Sc", "Sc", "Sc", "Sc", "Sc", "Sc", "Sc", "N", "N", "N", "N", "Sc", "N", "N", "B", "B", "B", "B", "B", "B", "B", "N", "N", "N", "N", "N", "N", "N", "N", "B", "B", "B", "B", "B", "B", "B", "B", "N", "N", "N", "N", "N", "N", "N", "N", "B", "B", "B", "B", "B", "B", "B", "B", "N", "N", "N", "N", "N", "N", "N", "N", "B", "B", "B", "B", "B", "B", "B", "B", "N", "N", "N", "N", "N", "N", "N", "N", "B", "B", "B", "B", "B", "B", "B", "B", "N", "N", "N", "N", "N", "N", "N", "N", "B", "B", "B", "B", "B", "B", "B", "B", "N", "N", "N", "N", "N", "N", "N", "N", "B", "B", "B", "B", "B", "B", "B", "B", "N", "N", "N", "N", "N", "N", "N", "N", "B", "B", "B", "B", "B", "B", "B", "B", "N", "N", "N", "N", "N", "N", "N", "N", "B", "B", "B", "B", "B", "B", "B", "B", "N", "N", "N", "N", "B", "N", "N", "Sc", "Sc", "Sc", "Sc", "Sc", "Sc", "Sc", "Sc", "Sc", "Sc", "Sc", "Sc", "Sc", "Sc", "Sc", "Sc", "Sc", "Sc", "Sc", "Sc", "Sc"], "cartesian_positions_angstrom": [[5.073, 0.262, -12.081], [5.061, 6.964, -12.04], [5.08, 3.616, -12.037], [2.517, 3.751, -10.007], [2.546, 0.478, -9.754], [2.524, 6.926, -9.634], [5.089, 8.824, -9.282], [4.988, 1.799, -8.986], [3.001, 2.434, -8.622], [2.239, 5.103, -8.499], [1.231, 0.08, -8.178], [3.865, 10.221, -8.164], [0.074, 5.44, -8.15], [3.853, 7.476, -8.128], [1.223, 7.533, -8.12], [2.548, 10.214, -7.295], [2.314, 2.517, -7.289], [2.545, 7.608, -7.263], [0.001, 0.006, -7.246], [5.096, 7.641, -7.172], [2.488, 5.091, -7.119], [0.437, 2.597, -6.909], [2.546, 8.923, -6.371], [2.566, 3.82, -6.35], [5.09, 1.295, -6.319], [2.54, 1.265, -6.336], [5.101, 8.962, -6.323], [0.016, 3.818, -6.322], [2.548, 6.356, -6.301], [5.106, 6.441, -6.256], [3.859, 3.823, -5.442], [3.813, 1.294, -5.435], [1.277, 8.938, -5.443], [3.817, 8.943, -5.439], [1.289, 3.861, -5.399], [3.846, 6.378, -5.409], [1.253, 6.389, -5.402], [1.307, 1.252, -5.397], [3.823, 0.004, -4.527], [3.831, 2.556, -4.52], [1.276, 10.213, -4.516], [3.836, 5.099, -4.516], [1.292, 2.551, -4.507], [3.821, 7.67, -4.512], [1.281, 7.675, -4.511], [1.277, 5.111, -4.503], [2.553, 7.67, -3.615], [2.557, -0.003, -3.615], [2.562, 2.557, -3.609], [2.561, 5.109, -3.612], [5.106, 7.67, -3.618], [5.103, -0.003, -3.619], [5.111, 2.553, -3.614], [5.107, 5.106, -3.61], [2.555, 8.942, -2.71], [2.555, 1.278, -2.71], [2.555, 3.832, -2.71], [2.555, 6.387, -2.71], [5.11, 8.942, -2.71], [5.11, 1.278, -2.71], [5.11, 3.832, -2.71], [5.11, 6.387, -2.71], [3.832, 6.387, -1.807], [3.832, 8.942, -1.807], [3.832, 1.278, -1.807], [3.832, 3.832, -1.807], [1.278, 6.387, -1.807], [1.278, 8.942, -1.807], [1.278, 1.278, -1.807], [1.278, 3.832, -1.807], [3.832, 7.665, -0.903], [3.832, 10.22, -0.903], [3.832, 2.555, -0.903], [3.832, 5.11, -0.903], [1.278, 7.665, -0.903], [1.278, 10.22, -0.903], [1.278, 2.555, -0.903], [1.278, 5.11, -0.903], [0.0, 5.11, 0.0], [0.0, 7.665, 0.0], [0.0, 0.0, 0.0], [0.0, 2.555, 0.0], [2.555, 5.11, 0.0], [2.555, 7.665, 0.0], [2.555, 0.0, 0.0], [2.555, 2.555, 0.0], [0.0, 6.387, 0.903], [0.0, 8.942, 0.903], [0.0, 1.278, 0.903], [0.0, 3.832, 0.903], [2.555, 6.387, 0.903], [2.555, 8.942, 0.903], [2.555, 1.278, 0.903], [2.555, 3.832, 0.903], [1.278, 3.832, 1.807], [1.278, 6.387, 1.807], [1.278, 8.942, 1.807], [1.278, 1.278, 1.807], [3.832, 3.832, 1.807], [3.832, 6.387, 1.807], [3.832, 8.942, 1.807], [3.832, 1.278, 1.807], [1.278, 5.11, 2.71], [1.278, 7.665, 2.71], [1.278, 10.22, 2.71], [1.278, 2.555, 2.71], [3.832, 5.11, 2.71], [3.832, 7.665, 2.71], [3.832, 10.22, 2.71], [3.832, 2.555, 2.71], [2.552, 2.553, 3.606], [2.552, 5.113, 3.606], [2.551, 7.665, 3.616], [2.551, -0.002, 3.616], [0.004, 2.547, 3.6], [0.004, 5.118, 3.6], [0.003, 7.671, 3.619], [0.003, -0.007, 3.619], [0.008, 3.833, 4.476], [2.553, 3.833, 4.495], [0.005, 6.397, 4.519], [2.549, 1.273, 4.515], [2.548, 6.391, 4.518], [0.004, 1.267, 4.517], [2.551, 8.941, 4.53], [-0.001, 8.942, 4.547], [3.861, 3.831, 5.354], [3.832, 6.394, 5.403], [3.832, 1.27, 5.402], [1.257, 3.83, 5.39], [1.273, 6.379, 5.437], [3.821, 8.944, 5.448], [1.274, 1.287, 5.434], [1.283, 8.944, 5.45], [3.842, 5.126, 6.244], [3.842, 2.537, 6.246], [1.264, 5.078, 6.329], [1.265, 2.584, 6.331], [3.823, 10.225, 6.361], [3.822, 7.662, 6.36], [1.283, 7.659, 6.367], [1.282, 10.228, 6.366], [2.596, 4.825, 7.042], [2.596, 2.839, 7.043], [2.558, 0.115, 7.182], [2.559, 7.552, 7.182], [5.028, 5.119, 7.277], [5.029, 2.547, 7.278], [5.102, 7.655, 7.355], [5.103, 0.01, 7.355], [5.107, 6.343, 8.153], [4.796, 3.833, 8.121], [5.108, 1.321, 8.152], [5.093, 8.942, 8.253], [3.11, 3.833, 8.263], [2.562, 0.312, 8.575], [2.562, 7.358, 8.575], [1.672, 5.6, 9.234], [1.669, 2.069, 9.236], [1.688, 8.945, 9.498], [4.288, 7.312, 9.801], [4.286, 0.36, 9.802], [4.3, 3.841, 10.277], [1.763, 7.207, 12.196], [1.763, 0.451, 12.19], [1.786, 3.835, 12.153], [4.321, 8.941, 12.794], [4.336, 2.131, 12.917], [4.336, 5.527, 12.939], [1.754, 8.944, 14.871], [1.758, 2.149, 14.978], [1.76, 5.521, 15.011], [4.309, 0.407, 15.701], [4.309, 3.81, 15.836], [4.309, 7.272, 15.71], [1.759, 0.414, 17.621], [1.75, 3.811, 17.937], [1.762, 7.292, 17.693]]}}], "notes_on_the_results": {"notes": ["in cell 1 one or more of the contact's atoms have at least four N neighbours, as in their nitride, which the mixed layer's thickness can miss; the barrier is that of this reacted interface", "the search could add or remove atoms at the chemical potentials given, as if from a reservoir, and the interface energy includes what that gained; had the two crystals been their only source, with pure elements left over, the same cells would give 1.38 J/m², or less if those elements reacted in turn"]}, "run_times": ["structure search with the learned potential PET-MAD (178 atoms): 1,041 s on 16 vCPUs (AMD EPYC).", "r²SCAN relaxation in our DFT code (178 atoms): 784 s on 16 vCPUs (Intel Xeon).", "r²SCAN single point in our DFT code (178 atoms): 927 s on 16 vCPUs (AMD EPYC)."]}